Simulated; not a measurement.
{"formula": "Cu4MnCl6F", "space_group": "F-43m", "property": "optical response and colour of a metal", "method": {"name": "r²SCAN+U (U = 1.7 eV on Mn)", "program": "dft", "known_error": "In our tests on 21 metals, its reflectance near 633 nm missed the measured one by 4 percentage points in the median, but by 19 to 28 in copper, TiN and AuAl₂, and in an earlier test by 38 in VN."}, "notes": ["The spectrum is that of independent particles, without local fields or spin–orbit coupling. The free electrons' damping isn't calculated, but taken as 0.1 eV. The transitions between bands are smeared by 0.1 eV, and their lifetimes, which would smooth peaks and dips, are left out.", "A reflectance is a flat surface's at normal incidence, and the colour is that of its mirror reflection in daylight. They and ε are means over polarisations. The film is free-standing and has that mean ε, and the sunlight is AM1.5G. The sphere is far smaller than the wavelength, and a value for a range is a mean over photon energy.", "r²SCAN+U puts the filled d bands of Cu too high, so any transitions from them begin too low, in a true metal by some tenths of an eV. These are the figures of the magnetic order that is given, and can change much with that order. The plasma energy and colour can be far off if the moments are false.", "The lowest plasmon is taken as the first energy at which ε₁ rises through zero with an ε₂ under 2, or under 5 if that zero is sharp. The strongest peak of energy loss can lie far higher.", "The remaining notes are on the crystal's structure and ground state.", "r²SCAN binds monovalent Cu in halides too weakly against divalent Cu and the metal, by 0.3 to 0.5 eV for each Cu atom in our tests against measurement. So it makes the real CuCl, CuBr and CuI unstable, and halides with less Cu too stable.", "r²SCAN+U can choose the wrong magnetic order, or give one to a crystal that really has none."], "caution": "The crystal's structure or ground state is in some doubt; see the notes after the results.", "values": {"unscreened_plasma_energy_of_free_electrons_eV": 0.66, "lowest_plasmon_eV": 0.89, "interband_onset_eV": null, "width_of_clear_window_above_plasmon_eV": 2.6, "reflectance_percent": {"450 nm": 10, "550 nm": 9, "633 nm": 8, "650 nm": 7}, "permittivity_at_633_nm": {"ε1": 3.1, "ε2": 0.09}, "interband_ε2": {"0.5 eV": 4.7, "0.75 eV": 1.1, "1 eV": 0.39, "1.25 eV": 0.96, "1.5 eV": 0.04, "2 eV": 0.1, "3 eV": 0.5, "5 eV": 0.88}, "colour_CIELAB": {"L*": 35, "a*": -1, "b*": -3, "C*": 3}, "sunlight_absorbed_by_an_opaque_piece_percent": 87, "daylight_through_a_10_nm_film_percent": 95, "absorption_of_a_small_sphere_in_water_um2_per_um3": {"400 to 700 nm": 1.7, "700 to 1350 nm": 1.9}, "mean_interband_ε2_from_800_to_2500_nm": 1.0}, "structure": {"cell": {"a": 10.232}, "sites": [["Cu", "16e", 0.3706, 0.3706, 0.3706], ["Mn", "4a", 0, 0, 0], ["Cl", "24f", 0.2447, 0, 0], ["F", "4c", 0.25, 0.25, 0.25]], "relaxed_in": "r²SCAN+U (U = 1.7 eV on Mn)", "starting_structure": "a calculated one, made by putting other elements into a structure from the Materials Project or the Crystallography Open Database and relaxing it with the learned potential PET-OMat"}, "ground_state": {"method": "r²SCAN+U", "program": "dft", "energy_above_hull_meV_per_atom": 113, "magnetic_order": "ferromagnetic"}, "notes_on_the_results": {"notes": ["With the transitions between bands, the lowest plasmon lies at 0.89 eV, where the mean ε₁ rises through zero and ε₂, with the free electrons' part, is 0.45.", "Up to 8 eV, the mean ε₂ of the transitions between bands has local peaks of 0.96 at 1.2 eV and 1.8 at 3.8 eV. It is already over 1 at 0.3 eV, the lowest energy that is looked at, so no onset is given. But it falls under 1 higher up. Counting only energies below 5 eV, it stays there longest from 0.77 eV, and that stretch ends at 3.49 eV. It stays under 1 from the plasmon up to 3.49 eV, which is a clear window of 2.60 eV.", "Between 0.5 and 5 eV, a small sphere of it in water absorbs with its most prominent peak at 0.70 eV, where its cross-section for each volume is 36 μm² per μm³ and ε is −2.8 + 1.8i. The sphere's plasmon needs ε₁ near −3.5 and a small ε₂.", "The remaining notes are on the crystal's structure and ground state.", "The Mn ions lie on a symmetry axis and, by a rough count from the net moment, may have their d level partly filled. Uniform strains that split it led to no clearly lower state, but no run started from a Jahn–Teller distortion that alternates from ion to ion. So r²SCAN+U could have missed a gap that needs such a distortion, or an order of the orbitals or charges.", "The ground state's Fermi level lies less than 0.1 eV below a gap of about 1.8 eV, with 1 hole between them for every 12 atoms.", "The crystal comes out as a metal with its U, which suits insulators: a U favours moments, and an order of charges or orbitals that would open a gap can be missed."]}, "run_times": {"this_property": ["r²SCAN+U single point with independent-particle optics (12 atoms, 8×8×8 k-mesh, 154 bands, k·p interpolation between the k-points, spin-polarised): 66 s on 16 vCPUs (Intel Xeon)."]}}